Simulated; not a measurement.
{"formula": "Cu4CrTe4", "space_group": "I-42m", "property": "magnetic ground state among collinear orders", "method": {"name": "r²SCAN", "program": "dft", "known_error": "On metals of V to Ni other than oxides and halides in our tests, it told rightly whether a magnet has a net moment or is an antiferromagnet in 82 of 96, made strong magnets' net moments 14% too large on average, and gave moments to 13 of 22 that have no magnetic order. Its competing phases and elements may have used any of our builds. Put on one zero, their energies agreed within 0.13 meV per atom in nine of ten, but about one magnetic run in fifty ended in another state."}, "notes": ["The moments are spins alone, and a site's is that within a sphere whose radius is about 0.4 of its atom's shortest bond.", "A label such as Cu1 counts that element's sites, in the structure's order.", "The values with spin–orbit coupling rest on a further run, with no atom moved and the spins started along c. All the others leave it out.", "The polarisation is averaged over about 0.1 eV.", "Moments that are too large can reverse the polarisation's sign, as they do in iron.", "In our tests r²SCAN made most magnetic metals' net moments too large, a few by over half. A weak moment can be several times too large, and even a large one may not be real."], "caution": "Some of these results are doubtful; see the notes after them.", "values": {"magnetic_order": "ferromagnetic", "kind_of_order_is_decided_in_this_method": true, "net_moment_μB_per_formula_unit": 2.58, "magnetisation_T": 0.14, "site_moments_μB": {"Cu1": -0.09, "Cu2": -0.1, "Cr": 3.35, "Te": -0.1}, "spin_polarisation_at_fermi_level_percent": 34, "with_spin_orbit": {"sizes_of_spin_moments_μB": {"Cr": 3.36}, "net_spin_moment_μB_per_formula_unit": 2.58}, "without_it_on_the_same_k_points": {"sizes_of_spin_moments_μB": {"Cr": 3.35}, "net_spin_moment_μB_per_formula_unit": 2.58}, "list_of_orders": [{"order": "parallel spins", "energy_meV_per_magnetic_atom": 0}, {"order": "spins opposed in 1/4 of the Cr–Cr pairs at 5.91 Å and 1/4 at 7.33 Å", "energy_meV_per_magnetic_atom": 14.9}, {"order": "spins opposed in none of the Cr–Cr pairs at 5.91 Å and all at 7.33 Å", "energy_meV_per_magnetic_atom": 41}, {"order": "spins opposed in all of the Cr–Cr pairs at 5.91 Å and half at 7.33 Å", "energy_meV_per_magnetic_atom": 47}]}, "structure": {"cell": {"a": 5.91, "c": 12.052}, "sites": [["Cu", "4c", 0, 0.5, 0], ["Cu", "4e", 0, 0, 0.2324], ["Cr", "2a", 0, 0, 0], ["Te", "8i", 0.2372, 0.2372, 0.3738]], "relaxed_in": "r²SCAN", "starting_structure": "a calculated one from the Alexandria database"}, "ground_state": {"method": "r²SCAN", "program": "dft", "energy_above_hull_meV_per_atom": 85}, "notes_on_the_results": {"notes": ["By their coarse meshes of k-points, the list's energies can be several meV off.", "This is the lowest state found from seven collinear starts. The list's distances and energies, per Cr, are from rougher runs with fewer k-points, on the structure relaxed from parallel spins. With the two compared states relaxed and with the full k-points, the best other state of short period (spins opposed in none of the pairs at 5.91 Å and all at 7.33 Å) lies 32 meV per Cr higher. An order that turns over less often, as with two layers up and two down, or unevenly, as with one spin in four, lies closer to parallel spins, at +11.2 meV per Cr with the full k-points, but isn't counted as the best other state. The list leaves out further states, from +62 up."]}}